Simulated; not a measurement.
{"material": "amorphous SiO₂/largely crystalline HfO₂ with an oxide layer of 75% Nd and 25% Dy", "family": "dipole layers between amorphous silica and largely crystalline hafnia", "design": {"dopant": "Dy", "codopant": "Nd", "share": 75}, "added_cations_1e14_per_cm2": {"Dy": 1.81, "Nd": 5.44}, "method": "Learned potentials made this structure. NEP89 quenched the two films, and PET-MAD relaxed them, and then, with every mass set to 25 u, melted the middle of the stack at 5000 K, held it at 3200 K for 4.5 ps, cooled it to 1400 K in 9 ps and then to 100 K, and relaxed it. r²SCAN in our DFT code at 500 eV (PAW, Γ point, dipole correction) then relaxed it for up to 12 steps, towards 0.12 eV/Å. Atoms tagged 0 stayed where the potentials put them, and those tagged 2 moved as one body. The undoped stacks' and crystalline oxides' values were calculated beforehand in our DFT code, with the same PAW files. A threshold shift is the vacuum step of a blank, which is the same stack with a layer of HfO₂, less this stack's. The learned potential is poor for open 4f shells, so it melted Y in place of Dy, and only the DFT relaxation tells the two apart. There Dy is trivalent, with its 4f electrons held in the core, so their levels are left out of the gap. The learned potential is poor for open 4f shells, so it melted La in place of Nd, and only the DFT relaxation tells the two apart. There Nd is trivalent, with its 4f electrons held in the core, so their levels are left out of the gap.", "check_against_measurements": "This method missed its check: for six elements, differences between mean shifts were 0.32 V off, where 0.25 was allowed and predicting no change gives 0.44. That supports a large change's direction, and not its size. The other quantities are unchecked. Measured with Dy alone, in other stacks: about −0.25 V from a 1 nm cap, of which an unknown share reached the interface (Van Elshocht et al., Journal of Vacuum Science and Technology B 27, 209, 2009). No measured shift was compared for Nd.", "limits": "There is no silicon channel, gate metal or fixed charge, and the layer was put at the interface by hand. The potentials have no explicit long-range electrostatics. PET-MAD's energies favour large dipoles more than r²SCAN's do, so it probably exaggerates differences between layers. The slab's free faces can set its gap. The melt's height is fixed by an assumed volume for each oxide, which the added thickness mostly repeats.", "note": "This is one small glass. Its step scatters from glass to glass by 0.6 to 1.2 V, depending on the layer, so only the mean of many is a prediction. A state's shares are as our DFT code divides it among the atoms, and another division would give other shares.", "caution": "Some of these results are doubtful; see the notes after them.", "zero_of_the_shifts": "The blank only adds HfO₂ to HfO₂, which should shift nothing, yet its vacuum step lies 0.26 ± 0.05 V from that of the stack with no layer, for an unknown cause. So the zero of these shifts is unsure by about that much, and those from the blank were mostly more negative than the measured ones.", "threshold_shift_of_all_cells_V": {"mean": -0.584, "standard_error": 0.072, "cells": 128, "mean_from_the_stack_with_no_layer": -0.319}, "r2SCAN": {"vacuum_step_hafnia_less_silica_eV": -0.69, "slab_gap_eV": 4.058, "highest_filled_state_shares": {"O": 0.94, "Si": 0.0, "Hf": 0.03, "Nd": 0.02, "Dy": 0.01}, "lowest_empty_state_shares": {"O": 0.39, "Si": 0.0, "Hf": 0.61, "Nd": 0.0, "Dy": 0.0}, "threshold_shift_V": -0.728, "largest_force_left_eV_per_angstrom": 0.866, "dopants": {"Dy": {"effective_coordination_number": 5.7, "oxygen_bond_angstrom": 2.293, "share_of_its_oxygens_on_Si": 0.29, "share_of_its_oxygens_on_Hf": 0.57}, "Nd": {"effective_coordination_number": 5.62, "oxygen_bond_angstrom": 2.412, "share_of_its_oxygens_on_Si": 0.5, "share_of_its_oxygens_on_Hf": 0.47}}, "Si_O_Si_bridges": 43, "oxygens_on_one_Si": 10, "O_O_bonds": 0}, "structure_from_the_learned_potentials": {"cell_angstrom": [10.5, 10.5, 29.0], "elements": "O O O O O O Si O O O O O Si Si O O Si O O Si O O Si Si O O O Si O Si Si O O O O O Si O O O Si O O Si Si Si O Si Si Si Si Si O O Si Si O O O O O Si O O Si O O O O O O O Hf O Hf Hf O Hf Hf Hf O Hf O O O O O O O Hf Hf O Hf Hf O O O O Hf O O O Hf O O O O Hf O O O O O Hf O O O Hf Hf Hf O Hf O O O Hf Hf O O O O O O O O O O Hf Hf O O O Hf O O O Nd O O O Nd O O Nd Dy O Dy O Nd Nd O O O Nd", "tags": "11011101000011110100001111110101011001101010001011111001111110011000000121112121222212212121211121221121211211122111211112222122112212222121112211111111111111111111", "positions_angstrom": [[1.28, 2.342, 13.115], [4.674, 0.984, 15.893], [5.738, 10.232, 6.15], [4.211, 8.902, 12.629], [3.09, 3.821, 11.52], [5.908, 0.624, 10.017], [6.43, 6.566, 7.378], [9.308, 6.514, 12.636], [1.25, 0.537, 7.263], [0.655, 1.933, 5.143], [3.642, 8.702, 6.588], [6.142, 5.999, 8.9], [8.066, 3.885, 11.904], [2.732, 6.51, 9.681], [10.058, 1.292, 8.914], [4.681, 0.955, 13.199], [0.728, 7.141, 7.779], [1.924, 2.309, 9.51], [9.621, 7.134, 5.232], [8.644, 1.46, 8.117], [10.139, 5.967, 7.537], [3.02, 0.403, 5.47], [3.034, 3.457, 9.915], [9.099, 9.981, 11.803], [8.104, 8.953, 12.647], [8.282, 0.532, 10.943], [7.39, 7.304, 10.869], [2.668, 5.227, 12.341], [0.461, 9.756, 5.037], [3.689, 10.39, 12.381], [0.999, 1.764, 8.3], [7.939, 4.825, 10.595], [2.16, 6.698, 7.127], [1.257, 7.153, 9.328], [6.958, 2.662, 11.57], [4.944, 6.432, 6.664], [1.363, 0.512, 5.647], [7.699, 2.337, 9.099], [2.257, 10.458, 13.161], [7.773, 0.113, 7.891], [4.399, 0.939, 9.54], [8.379, 9.39, 5.721], [7.506, 4.367, 13.346], [7.14, 9.61, 6.778], [4.124, 10.233, 6.528], [3.674, 7.267, 7.299], [4.365, 2.591, 9.559], [10.28, 2.947, 6.128], [8.747, 7.66, 11.738], [6.706, 5.871, 10.413], [0.923, 0.798, 13.541], [7.169, 1.543, 10.408], [1.144, 4.92, 12.872], [0.056, 8.493, 7.184], [9.87, 8.713, 5.731], [5.637, 0.696, 14.61], [10.181, 0.252, 12.673], [9.723, 8.725, 10.93], [2.862, 4.913, 9.213], [3.661, 5.427, 13.573], [10.053, 3.691, 14.582], [9.252, 5.818, 6.18], [8.962, 2.128, 6.666], [2.765, 6.471, 11.297], [0.215, 3.573, 13.127], [9.746, 4.379, 5.536], [3.961, 7.389, 8.894], [6.796, 8.162, 7.441], [7.65, 5.815, 6.586], [4.055, 0.388, 8.021], [0.745, 3.134, 7.443], [3.528, 0.32, 10.791], [5.16, 6.735, 22.432], [7.338, 4.562, 18.601], [5.067, 0.542, 17.999], [8.736, 5.943, 18.191], [5.159, 2.851, 23.906], [6.964, 8.203, 19.869], [3.409, 4.147, 23.536], [1.822, 0.368, 18.744], [1.66, 2.852, 23.908], [6.911, 9.398, 23.533], [10.41, 0.368, 22.147], [6.909, 2.898, 21.951], [3.738, 9.973, 19.153], [5.162, 8.103, 23.904], [5.159, 0.044, 23.958], [1.702, 1.717, 20.357], [3.408, 2.896, 21.951], [1.61, 5.674, 18.427], [3.41, 9.398, 23.533], [7.174, 7.383, 17.984], [6.907, 4.147, 23.536], [0.141, 3.041, 19.824], [5.152, 7.302, 20.232], [3.187, 4.354, 17.908], [3.41, 0.37, 22.144], [8.709, 2.027, 20.103], [8.658, 6.734, 22.434], [10.413, 8.148, 21.947], [1.596, 9.388, 20.121], [8.648, 9.447, 20.176], [10.41, 9.395, 23.535], [1.794, 4.261, 20.006], [3.411, 5.62, 22.146], [8.795, 8.07, 15.505], [2.034, 10.072, 16.944], [1.659, 6.734, 22.431], [0.589, 2.146, 18.054], [5.091, 4.308, 19.716], [5.115, 1.779, 20.258], [8.66, 8.102, 23.904], [8.659, 0.044, 23.963], [6.69, 3.081, 19.797], [8.148, 10.228, 16.893], [1.61, 6.913, 20.256], [10.41, 2.895, 21.954], [8.311, 0.391, 18.758], [10.377, 8.398, 19.827], [3.476, 3.15, 19.725], [8.63, 6.91, 20.232], [5.161, 1.484, 22.433], [3.411, 8.147, 21.949], [1.659, 5.293, 23.959], [5.159, 5.294, 23.96], [6.984, 8.598, 16.194], [1.659, 1.484, 22.435], [8.661, 2.853, 23.908], [5.647, 7.172, 15.435], [8.584, 5.366, 16.322], [8.656, 5.293, 23.962], [6.908, 5.62, 22.146], [1.206, 8.052, 15.279], [6.913, 8.148, 21.948], [1.659, 8.102, 23.902], [6.912, 0.372, 22.145], [1.66, 0.043, 23.961], [3.295, 8.15, 19.809], [10.408, 4.148, 23.537], [5.761, 4.182, 15.602], [10.432, 7.271, 18.119], [5.236, 9.257, 17.124], [8.662, 1.485, 22.436], [10.407, 5.62, 22.148], [0.538, 0.816, 15.086], [10.144, 4.724, 18.922], [5.802, 7.458, 13.14], [9.594, 3.359, 11.976], [6.788, 1.854, 18.153], [6.508, 10.037, 19.214], [5.226, 3.624, 13.372], [6.171, 9.669, 14.578], [3.119, 7.123, 18.031], [10.267, 6.312, 14.873], [10.361, 9.523, 16.264], [1.115, 5.053, 16.566], [7.845, 3.506, 15.46], [3.344, 1.795, 18.164], [1.855, 2.941, 16.33], [5.252, 5.507, 17.421], [6.749, 1.844, 14.447], [10.309, 10.119, 18.486], [5.595, 5.561, 11.533], [3.316, 8.641, 15.794]]}, "structure_after_r2SCAN": {"cell_angstrom": [10.5, 10.5, 29.0], "elements": "O O O O O O Si O O O O O Si Si O O Si O O Si O O Si Si O O O Si O Si Si O O O O O Si O O O Si O O Si Si Si O Si Si Si Si Si O O Si Si O O O O O Si O O Si O O O O O O O Hf O Hf Hf O Hf Hf Hf O Hf O O O O O O O Hf Hf O Hf Hf O O O O Hf O O O Hf O O O O Hf O O O O O Hf O O O Hf Hf Hf O Hf O O O Hf Hf O O O O O O O O O O Hf Hf O O O Hf O O O Nd O O O Nd O O Nd Dy O Dy O Nd Nd O O O Nd", "tags": "11011101000011110100001111110101011001101010001011111001111110011000000121112121222212212121211121221121211211122111211112222122112212222121112211111111111111111111", "positions_angstrom": [[1.354, 2.424, 12.895], [4.837, 1.34, 15.407], [5.738, 10.232, 6.15], [4.365, 9.127, 12.552], [3.232, 3.805, 11.4], [5.926, 0.748, 10.007], [6.43, 6.566, 7.378], [9.672, 6.74, 12.003], [1.25, 0.537, 7.263], [0.655, 1.933, 5.143], [3.642, 8.702, 6.588], [6.142, 5.999, 8.9], [8.123, 4.044, 11.8], [2.747, 6.513, 9.697], [10.055, 1.288, 8.915], [4.893, 1.253, 12.804], [0.728, 7.141, 7.779], [1.929, 2.332, 9.487], [9.621, 7.134, 5.232], [8.644, 1.46, 8.117], [10.139, 5.967, 7.537], [3.02, 0.403, 5.47], [3.062, 3.481, 9.81], [9.35, 10.185, 11.302], [8.514, 9.115, 12.272], [8.292, 0.821, 10.953], [7.484, 7.501, 10.586], [2.626, 5.098, 12.258], [0.461, 9.756, 5.037], [3.837, 10.606, 12.246], [0.999, 1.764, 8.3], [8.017, 4.98, 10.481], [2.16, 6.698, 7.127], [1.269, 7.154, 9.332], [6.89, 2.94, 11.435], [4.944, 6.432, 6.664], [1.363, 0.512, 5.647], [7.688, 2.422, 8.995], [2.507, 10.661, 13.204], [7.773, 0.113, 7.891], [4.428, 1.023, 9.468], [8.379, 9.39, 5.721], [7.71, 4.692, 13.201], [7.14, 9.61, 6.778], [4.124, 10.233, 6.528], [3.674, 7.267, 7.299], [4.378, 2.66, 9.339], [10.28, 2.947, 6.128], [8.976, 7.869, 11.203], [6.786, 6.022, 10.373], [1.012, 0.842, 13.172], [7.14, 1.749, 10.364], [1.028, 4.919, 12.453], [0.056, 8.493, 7.184], [9.87, 8.713, 5.731], [5.858, 1.057, 14.186], [10.729, 0.27, 11.859], [9.68, 8.986, 10.201], [2.842, 4.942, 9.149], [3.331, 4.998, 13.683], [10.225, 3.823, 14.432], [9.252, 5.818, 6.18], [8.962, 2.128, 6.666], [2.868, 6.42, 11.313], [0.208, 3.575, 12.935], [9.746, 4.379, 5.536], [3.961, 7.389, 8.894], [6.796, 8.162, 7.441], [7.65, 5.815, 6.586], [4.055, 0.388, 8.021], [0.745, 3.134, 7.443], [3.509, 0.419, 10.675], [5.243, 7.163, 21.846], [7.46, 4.871, 17.933], [5.14, 0.918, 17.449], [8.837, 6.35, 17.633], [5.242, 3.279, 23.32], [7.04, 8.623, 19.32], [3.492, 4.575, 22.95], [1.888, 0.794, 18.085], [1.743, 3.28, 23.322], [6.994, 9.826, 22.947], [10.493, 0.796, 21.561], [6.992, 3.326, 21.365], [3.805, 10.432, 18.614], [5.245, 8.531, 23.318], [5.242, 0.472, 23.372], [1.803, 2.133, 19.762], [3.49, 3.324, 21.365], [1.691, 6.108, 17.894], [3.492, 9.826, 22.947], [7.171, 7.676, 17.492], [6.99, 4.575, 22.95], [0.242, 3.454, 19.24], [5.223, 7.724, 19.653], [3.254, 4.794, 17.36], [3.492, 0.798, 21.558], [8.792, 2.436, 19.539], [8.74, 7.162, 21.848], [10.496, 8.576, 21.361], [1.682, 9.831, 19.521], [8.723, 9.866, 19.65], [10.493, 9.823, 22.949], [1.889, 4.674, 19.444], [3.494, 6.048, 21.56], [8.723, 8.208, 14.98], [2.089, 10.335, 16.372], [1.742, 7.162, 21.845], [0.684, 2.594, 17.462], [5.197, 4.71, 19.137], [5.223, 2.186, 19.62], [8.743, 8.53, 23.318], [8.742, 0.472, 23.377], [6.792, 3.466, 19.207], [8.236, 10.441, 16.432], [1.685, 7.36, 19.677], [10.493, 3.323, 21.368], [8.427, 0.774, 18.216], [10.468, 8.846, 19.282], [3.55, 3.551, 19.128], [8.699, 7.332, 19.669], [5.244, 1.912, 21.847], [3.494, 8.575, 21.363], [1.742, 5.721, 23.373], [5.242, 5.722, 23.374], [7.028, 8.927, 15.78], [1.742, 1.912, 21.849], [8.744, 3.281, 23.322], [5.646, 7.525, 14.938], [8.75, 5.672, 15.826], [8.739, 5.721, 23.376], [6.991, 6.048, 21.56], [1.233, 8.185, 14.724], [6.996, 8.576, 21.362], [1.742, 8.53, 23.316], [6.995, 0.8, 21.559], [1.743, 0.471, 23.375], [3.37, 8.605, 19.227], [10.491, 4.576, 22.951], [5.856, 4.506, 15.427], [10.472, 7.741, 17.555], [5.253, 9.604, 16.602], [8.744, 1.913, 21.85], [10.49, 6.048, 21.562], [0.165, 0.76, 14.509], [10.222, 5.177, 18.438], [6.265, 8.003, 12.816], [9.552, 3.292, 11.84], [6.977, 2.256, 17.505], [6.594, 10.454, 18.663], [5.439, 4.012, 13.254], [6.486, 10.069, 14.109], [3.217, 7.534, 17.468], [10.254, 6.503, 14.286], [10.4, 9.574, 15.819], [1.148, 5.538, 16.057], [7.85, 3.723, 15.582], [3.421, 2.22, 17.54], [1.997, 3.532, 15.746], [5.289, 5.986, 17.023], [6.921, 2.252, 14.132], [10.382, 10.556, 17.95], [5.742, 5.899, 11.594], [3.335, 8.898, 15.169]]}, "notes_on_the_results": {"known_limit": "Where our DFT code holds a lanthanide's 4f shell in the core, it uses pslibrary's PAW files with an added f projector. That projector was set by agreement with VASP, so a repeat in VASP isn't wholly independent. "}, "run_times": ["melt and quench of 2 cells with the learned potential PET-MAD, 64 runs (164 atoms): 2,217 to 6,336 s each on 4 vCPUs (AMD EPYC, Intel Xeon).", "r²SCAN relaxation in our DFT code, 128 runs (164 atoms): 153 to 1,060 s each on 16 vCPUs (AMD EPYC, Intel Xeon).", "HSE06 single point in our DFT code, 4 runs (164 atoms): 430 to 1,171 s each on 16 vCPUs (AMD EPYC, Intel Xeon)."]}